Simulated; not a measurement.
{"material": "amorphous SiO₂/largely crystalline HfO₂ with an oxide layer of 50% Ca and 50% Zr", "family": "dipole layers between amorphous silica and largely crystalline hafnia", "design": {"dopant": "Zr", "codopant": "Ca", "share": 50}, "added_cations_1e14_per_cm2": {"Ca": 3.63, "Zr": 3.63}, "method": "Learned potentials made this structure. NEP89 quenched the two films, and PET-MAD relaxed them, and then, with every mass set to 25 u, melted the middle of the stack at 5000 K, held it at 3200 K for 4.5 ps, cooled it to 1400 K in 9 ps and then to 100 K, and relaxed it. r²SCAN at 500 eV (PAW, Γ point, dipole correction) then relaxed it for up to 12 steps, towards 0.12 eV/Å. Atoms tagged 0 stayed where the potentials put them, and those tagged 2 moved as one body. The undoped stacks' and crystalline oxides' values were calculated beforehand in the DFT code, with the same PAW files. A threshold shift is the vacuum step of a blank, which is the same stack with a layer of HfO₂, less this stack's.", "check_against_measurements": "This method missed its check: for six elements, differences between mean shifts were 0.32 V off, where 0.25 was allowed and predicting no change gives 0.44. That supports a large change's direction, and not its size. The other quantities are unchecked. No measured shift was compared for Ca. No measured shift was compared for Zr.", "limits": "There is no silicon channel, gate metal or fixed charge, and the layer was put at the interface by hand. The potentials have no explicit long-range electrostatics. PET-MAD's energies favour large dipoles more than r²SCAN's do, so it probably exaggerates differences between layers. The slab's free faces can set its gap. The melt's height is fixed by an assumed volume for each oxide, which the added thickness mostly repeats.", "note": "This is one small glass. Its step scatters from glass to glass by 0.6 to 1.2 V, depending on the layer, so only the mean of many is a prediction. A state's shares are as the DFT code divides it among the atoms, and another division would give other shares.", "zero_of_the_shifts": "The blank only adds HfO₂ to HfO₂, which should shift nothing, yet its vacuum step lies 0.26 ± 0.05 V from that of the stack with no layer, for an unknown cause. So the zero of these shifts is unsure by about that much, and those from the blank were mostly more negative than the measured ones.", "threshold_shift_of_all_cells_V": {"mean": -0.482, "standard_error": 0.075, "cells": 127, "mean_from_the_stack_with_no_layer": -0.213}, "r2SCAN": {"vacuum_step_hafnia_less_silica_eV": -2.679, "slab_gap_eV": 3.109, "highest_filled_state_shares": {"O": 0.94, "Si": 0.04, "Hf": 0.0, "Zr": 0.0, "Ca": 0.02}, "lowest_empty_state_shares": {"O": 0.39, "Si": 0.0, "Hf": 0.61, "Zr": 0.0, "Ca": 0.0}, "threshold_shift_V": 0.838, "largest_force_left_eV_per_angstrom": 0.112, "dopants": {"Ca": {"effective_coordination_number": 4.48, "oxygen_bond_angstrom": 2.299, "share_of_its_oxygens_on_Si": 0.47, "share_of_its_oxygens_on_Hf": 0.65}, "Zr": {"effective_coordination_number": 4.67, "oxygen_bond_angstrom": 2.051, "share_of_its_oxygens_on_Si": 0.37, "share_of_its_oxygens_on_Hf": 0.53}}, "Si_O_Si_bridges": 42, "oxygens_on_one_Si": 12, "O_O_bonds": 0}, "structure_from_the_learned_potentials": {"cell_angstrom": [10.5, 10.5, 29.0], "elements": "O Si O Si O O Si Si O Si O Si O O O O Si O O O O Si Si O O O Si O O O O O Si O O O O Si O O O O Si O O Si Si Si O O O Si O O Si O O O O O O Si Si O O O O O Si Si Si Si O Hf O O Hf O O O Hf Hf O O O Hf O Hf O Hf O O Hf O O O O Hf O O O O O Hf Hf O O Hf Hf O O Hf Hf O Hf O O Hf O O O O O O O O Hf O Hf O Hf O O O O O O Hf O O O Hf Hf Hf O Zr O O Ca O O O Zr Zr Zr O O Ca Ca O Ca O O O", "tags": "00111000011111000101011110011001010101110110101111110011011000000000001111222222211212111121222212111111212122222222212111122221112212121111211111111111111111111111", "positions_angstrom": [[10.264, 2.8, 5.395], [2.263, 7.018, 6.94], [7.669, 6.664, 12.417], [7.654, 10.456, 12.117], [3.927, 6.81, 10.715], [3.798, 2.827, 8.184], [10.419, 5.594, 7.435], [8.931, 3.667, 5.904], [3.517, 6.931, 5.936], [6.422, 6.432, 13.412], [2.898, 2.129, 10.501], [4.176, 2.771, 9.746], [8.483, 4.103, 11.593], [4.044, 10.316, 10.593], [2.628, 7.058, 8.52], [5.298, 7.05, 7.76], [6.586, 6.3, 8.352], [0.666, 9.047, 16.153], [7.691, 7.498, 8.417], [9.191, 6.42, 10.48], [1.378, 5.684, 6.756], [1.068, 1.778, 13.32], [2.7, 0.659, 11.152], [9.199, 2.35, 9.839], [1.218, 0.065, 10.812], [4.754, 1.205, 6.243], [3.985, 2.627, 6.58], [6.808, 10.134, 10.708], [4.143, 8.719, 16.134], [5.816, 10.239, 8.214], [1.142, 0.468, 6.025], [2.395, 0.944, 12.744], [9.658, 3.0, 8.465], [1.632, 3.115, 14.016], [2.437, 2.69, 6.032], [5.394, 5.576, 12.455], [10.167, 6.987, 8.211], [8.812, 5.676, 11.845], [5.49, 1.816, 9.88], [4.396, 2.99, 16.924], [7.506, 3.908, 5.118], [1.533, 8.112, 10.504], [5.538, 0.181, 9.845], [3.308, 9.922, 7.335], [0.091, 2.462, 12.132], [5.055, 7.336, 6.173], [0.71, 9.349, 9.882], [9.093, 7.505, 9.289], [6.294, 5.852, 9.884], [8.11, 1.527, 12.051], [9.618, 8.948, 9.819], [5.014, 5.628, 10.871], [1.452, 8.335, 6.431], [1.031, 9.946, 8.432], [2.395, 6.789, 10.098], [4.426, 4.188, 10.443], [5.306, 8.948, 5.949], [1.69, 5.486, 10.634], [5.723, 7.748, 14.051], [5.923, 6.235, 5.307], [10.247, 4.506, 8.617], [1.723, 9.815, 7.01], [6.281, 4.722, 5.879], [6.855, 5.044, 7.368], [4.933, 3.802, 5.951], [8.547, 2.899, 7.287], [9.44, 5.187, 6.214], [0.447, 2.175, 7.88], [0.943, 2.064, 6.31], [4.836, 10.209, 6.908], [5.48, 1.762, 16.679], [9.118, 2.605, 11.436], [6.996, 5.657, 14.721], [2.013, 7.37, 15.637], [0.605, 6.38, 23.819], [0.6, 8.822, 23.881], [9.354, 2.434, 23.458], [2.35, 6.429, 21.86], [4.1, 6.379, 23.817], [2.352, 1.182, 21.876], [2.35, 7.675, 23.449], [4.35, 4.064, 18.671], [9.35, 5.4, 18.254], [9.351, 9.154, 22.067], [7.564, 5.374, 20.138], [5.853, 2.434, 23.458], [4.115, 10.447, 20.219], [5.657, 1.322, 19.804], [1.32, 7.968, 13.843], [2.311, 6.549, 19.652], [5.848, 6.433, 21.86], [0.745, 2.914, 16.972], [0.604, 5.016, 22.342], [2.351, 3.9, 22.061], [7.602, 8.822, 23.882], [0.602, 3.578, 23.877], [7.544, 0.333, 19.933], [9.351, 7.678, 23.451], [6.989, 2.348, 16.819], [5.921, 8.224, 18.127], [9.002, 2.902, 18.78], [7.613, 7.957, 19.967], [5.868, 5.442, 18.033], [9.298, 6.734, 19.745], [4.102, 10.268, 22.358], [0.568, 10.426, 20.209], [9.354, 6.43, 21.864], [0.38, 4.008, 18.507], [7.603, 10.27, 22.361], [5.853, 3.904, 22.063], [7.603, 1.136, 23.835], [2.352, 2.432, 23.459], [0.602, 10.268, 22.359], [9.355, 3.9, 22.059], [7.605, 5.016, 22.34], [0.605, 1.135, 23.835], [4.1, 8.82, 23.879], [9.518, 1.254, 19.754], [4.103, 1.134, 23.834], [4.193, 5.322, 20.245], [4.02, 7.74, 19.674], [0.607, 5.286, 20.235], [9.254, 8.095, 18.073], [5.853, 9.158, 22.071], [7.605, 3.579, 23.873], [5.852, 1.186, 21.876], [5.851, 7.676, 23.449], [9.89, 5.564, 13.086], [0.575, 9.149, 18.123], [0.647, 5.901, 15.792], [4.101, 5.016, 22.342], [2.351, 9.155, 22.068], [6.178, 3.116, 19.186], [9.353, 1.181, 21.878], [2.301, 7.746, 17.809], [7.6, 6.382, 23.813], [5.308, 0.565, 17.924], [2.315, 1.102, 19.8], [0.652, 7.764, 19.725], [9.525, 0.181, 18.047], [4.101, 3.577, 23.875], [7.636, 4.122, 17.937], [3.987, 9.107, 18.101], [5.954, 6.778, 19.733], [2.41, 4.872, 18.323], [10.251, 9.138, 14.138], [0.146, 0.804, 14.277], [8.658, 4.192, 16.178], [1.546, 4.961, 12.671], [7.284, 9.688, 16.259], [8.954, 9.586, 12.575], [5.063, 0.975, 15.367], [9.241, 5.826, 15.043], [5.815, 9.655, 14.928], [7.702, 9.319, 18.186], [3.355, 5.947, 15.395], [3.802, 2.455, 19.723], [9.406, 1.944, 16.095], [5.333, 6.614, 16.068], [2.324, 10.392, 18.202], [2.415, 3.921, 15.876], [6.55, 10.356, 13.283], [9.052, 7.768, 14.935], [0.785, 2.445, 19.78]]}, "structure_after_r2SCAN": {"cell_angstrom": [10.5, 10.5, 29.0], "elements": "O Si O Si O O Si Si O Si O Si O O O O Si O O O O Si Si O O O Si O O O O O Si O O O O Si O O O O Si O O Si Si Si O O O Si O O Si O O O O O O Si Si O O O O O Si Si Si Si O Hf O O Hf O O O Hf Hf O O O Hf O Hf O Hf O O Hf O O O O Hf O O O O O Hf Hf O O Hf Hf O O Hf Hf O Hf O O Hf O O O O O O O O Hf O Hf O Hf O O O O O O Hf O O O Hf Hf Hf O Zr O O Ca O O O Zr Zr Zr O O Ca Ca O Ca O O O", "tags": "00111000011111000101011110011001010101110110101111110011011000000000001111222222211212111121222212111111212122222222212111122221112212121111211111111111111111111111", "positions_angstrom": [[10.264, 2.8, 5.395], [2.263, 7.018, 6.94], [7.534, 6.714, 12.416], [7.541, 10.535, 12.074], [3.945, 6.873, 10.701], [3.798, 2.827, 8.184], [10.419, 5.594, 7.435], [8.931, 3.667, 5.904], [3.517, 6.931, 5.936], [6.265, 6.494, 13.391], [2.844, 2.18, 10.502], [4.136, 2.8, 9.744], [8.394, 4.161, 11.58], [3.966, 10.356, 10.562], [2.628, 7.058, 8.52], [5.298, 7.05, 7.76], [6.586, 6.3, 8.352], [0.387, 9.16, 16.063], [7.691, 7.498, 8.417], [9.149, 6.466, 10.508], [1.378, 5.684, 6.756], [0.977, 1.807, 13.276], [2.626, 0.703, 11.123], [9.151, 2.373, 9.834], [1.136, 0.129, 10.79], [4.754, 1.205, 6.243], [3.985, 2.627, 6.58], [6.723, 10.158, 10.694], [3.729, 8.802, 16.027], [5.816, 10.239, 8.214], [1.142, 0.468, 6.025], [2.306, 0.975, 12.721], [9.658, 3.0, 8.465], [1.539, 3.13, 13.982], [2.437, 2.69, 6.032], [5.314, 5.557, 12.447], [10.167, 6.987, 8.211], [8.691, 5.738, 11.851], [5.443, 1.838, 9.9], [3.988, 3.061, 16.809], [7.506, 3.908, 5.118], [1.56, 8.179, 10.513], [5.469, 0.208, 9.813], [3.308, 9.922, 7.335], [0.01, 2.554, 12.104], [5.055, 7.336, 6.173], [0.69, 9.375, 9.877], [9.09, 7.517, 9.277], [6.287, 5.846, 9.887], [8.014, 1.601, 12.038], [9.609, 8.957, 9.814], [4.983, 5.648, 10.849], [1.452, 8.335, 6.431], [1.031, 9.946, 8.432], [2.411, 6.853, 10.095], [4.37, 4.227, 10.415], [5.306, 8.948, 5.949], [1.692, 5.546, 10.587], [5.489, 7.822, 13.926], [5.923, 6.235, 5.307], [10.247, 4.506, 8.617], [1.723, 9.815, 7.01], [6.281, 4.722, 5.879], [6.855, 5.044, 7.368], [4.933, 3.802, 5.951], [8.547, 2.899, 7.287], [9.44, 5.187, 6.214], [0.447, 2.175, 7.88], [0.943, 2.064, 6.31], [4.836, 10.209, 6.908], [5.076, 1.857, 16.508], [9.026, 2.666, 11.41], [6.806, 5.807, 14.766], [1.842, 7.511, 15.574], [0.202, 6.495, 23.661], [0.197, 8.936, 23.723], [8.952, 2.548, 23.3], [1.948, 6.544, 21.702], [3.698, 6.494, 23.659], [1.949, 1.296, 21.718], [1.948, 7.79, 23.291], [3.99, 4.169, 18.53], [8.896, 5.568, 18.042], [8.948, 9.269, 21.909], [7.178, 5.502, 20.035], [5.451, 2.548, 23.3], [3.724, 10.557, 20.055], [5.272, 1.439, 19.65], [1.163, 8.064, 13.779], [1.927, 6.645, 19.508], [5.446, 6.548, 21.702], [0.467, 2.973, 16.864], [0.201, 5.131, 22.184], [1.949, 4.014, 21.903], [7.2, 8.937, 23.724], [0.199, 3.693, 23.719], [7.159, 0.446, 19.788], [8.949, 7.792, 23.293], [6.572, 2.492, 16.597], [5.524, 8.314, 18.017], [8.61, 3.048, 18.641], [7.223, 8.078, 19.825], [5.513, 5.53, 17.898], [8.9, 6.846, 19.586], [3.699, 10.383, 22.2], [0.178, 10.558, 20.058], [8.952, 6.544, 21.706], [-0.037, 4.153, 18.282], [7.2, 10.384, 22.203], [5.451, 4.019, 21.905], [7.2, 1.251, 23.677], [1.95, 2.546, 23.301], [0.199, 10.383, 22.201], [8.953, 4.014, 21.901], [7.202, 5.131, 22.182], [0.202, 1.249, 23.677], [3.697, 8.935, 23.721], [9.132, 1.391, 19.587], [3.7, 1.249, 23.676], [3.81, 5.424, 20.098], [3.638, 7.848, 19.588], [0.174, 5.385, 20.055], [8.875, 8.235, 17.943], [5.45, 9.273, 21.913], [7.203, 3.693, 23.715], [5.45, 1.3, 21.718], [5.448, 7.791, 23.291], [9.751, 5.629, 13.113], [0.2, 9.263, 18.01], [0.437, 5.998, 15.846], [3.699, 5.13, 22.184], [1.948, 9.269, 21.91], [5.819, 3.207, 19.011], [8.95, 1.295, 21.72], [1.948, 7.872, 17.744], [7.197, 6.496, 23.655], [4.944, 0.683, 17.774], [1.918, 1.255, 19.638], [0.261, 7.865, 19.599], [9.147, 0.317, 17.889], [3.698, 3.692, 23.717], [7.255, 4.179, 17.68], [3.602, 9.22, 18.021], [5.574, 6.875, 19.596], [2.043, 4.974, 18.206], [10.078, 9.198, 14.058], [0.002, 0.858, 14.19], [8.487, 4.165, 16.045], [1.333, 4.842, 12.506], [6.827, 9.714, 16.148], [8.814, 9.637, 12.503], [4.674, 1.056, 15.2], [9.075, 5.924, 15.049], [5.449, 9.755, 14.73], [7.309, 9.436, 18.06], [3.143, 6.067, 15.359], [3.441, 2.575, 19.606], [9.213, 1.984, 15.904], [5.097, 6.8, 16.004], [1.946, 10.515, 18.077], [2.111, 4.1, 15.806], [6.436, 10.476, 13.252], [8.854, 7.858, 14.869], [0.388, 2.576, 19.584]]}, "run_times": ["melt and quench of 2 cells with the learned potential PET-MAD, 64 runs (164 atoms): 1,963 to 5,732 s each on 4 vCPUs (AMD EPYC, Intel Xeon).", "r²SCAN relaxation, 127 runs (164 atoms): 104 to 916 s each on 16 vCPUs (AMD EPYC, Intel Xeon).", "HSE06 single point, 4 runs (164 atoms): 477 to 692 s each on 16 vCPUs (AMD EPYC, Intel Xeon)."]}